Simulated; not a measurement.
{"formula": "AmCl3", "space_group": "P6_3/m", "property": "orbital make-up of the electronic states", "method": {"name": "r²SCAN, with Löwdin's projections of the states", "program": "our DFT code", "known_error": "In our tests on 61 crystals, our DFT code and VASP agreed within 0.05 eV on a centre and 1 point on a share nine times in ten, but another choice of orbitals often changes a share by 10 to 60% of itself, and typically moves a centre by 0.1 eV, or by 0.3 for an early metal's d and 0.7 for a metal's p."}, "notes": ["Our DFT code projects the states on free atoms' orbitals, made orthogonal by Löwdin's method, and our own script averages over energy, so counts and shares are approximate.", "A shell's centre is the mean energy of the middle 80% of its filled states, over all its element's atoms, and its marks are the means around their 10% and 90% points. Its count includes its share of the bonds, so a formally empty shell has one too.", "Energies are from the valence-band top, and states are counted down to −12 eV, or −17 for Am 6d and Cl 3p. A shell may have gaps between its marks, so its centre is a mean and needn't be a level. Weight in a distant band can pull a mark far out, and the centre too.", "In reality the 5f states of Am are much changed by spin–orbit coupling and by correlation, which are left out, so their figures are only a rough guide.", "The shares of the highest filled and the lowest empty state are means over any states that are degenerate with them. Those within 0.3 eV can differ, since a flatter band nearby can outweigh that state.", "The rest of the states lies in shells that aren't named, such as most elements' outer s, or in no orbital, as between the atoms. Most metals' empty p shells aren't projected on, so their neighbours' counts and shares take in part of that weight.", "The d shell of Am is wide enough to take in part of the neighbours' states, so its weight in the filled states can be too high.", "The remaining notes are on the crystal's structure and ground state.", "Nearly all the compounds of Am from which the hull is built are copies of like elements' compounds, so a missing competing phase is likelier than usual.", "A partly filled 5f shell has several states in r²SCAN, and a calculation can end in one that is up to 0.1 eV per atom above the lowest, with another gap and another ranking of the magnetic orders. In our tests against measurement, r²SCAN bound trivalent americium too weakly, by about 0.8 eV for each Am atom, and tetravalent by 0.4. So it can make americium divalent where it really isn't.", "The ground state's moments on americium are the spins alone, without the orbital moments that spin–orbit coupling brings. In trivalent americium, the usual kind, the orbital moment cancels the spin, so americium may really have no moment.", "r²SCAN puts the filled 5f levels of americium too high and the empty ones too low, so the real gap may be much wider than r²SCAN's, as it was by 1.5 to 2 eV in our tests of three dioxides.", "The ground state's two gaps alone don't show whether spin–orbit coupling has inverted the bands.", "With spin–orbit coupling a gap in r²SCAN is usually too narrow, unless the bands are inverted, so it needn't be nearer the real one than the gap without.", "r²SCAN can choose the wrong magnetic order, or give one to a crystal that really has none."], "caution": "The crystal's structure or ground state is in some doubt; see the notes after the results.", "structure": {"cell": {"a": 7.425, "c": 4.243}, "sites": [["Am", "2c", "1/3", "2/3", 0.25], ["Cl", "6h", 0.3894, 0.0855, 0.25]], "relaxed_in": "r²SCAN", "starting_structure": "a measured one from the Crystallography Open Database"}, "values": {"filled_shells": {"Am 6d": {"electrons_per_atom": 1.7, "centre_eV": null, "lower_mark_eV": null, "upper_mark_eV": -1.8}, "Am 5f": {"electrons_per_atom": 6.2, "centre_eV": -0.8, "lower_mark_eV": -2.0, "upper_mark_eV": -0.2}, "Cl 3p": {"electrons_per_atom": 5.3, "centre_eV": -2.47, "lower_mark_eV": -3.9, "upper_mark_eV": -1.2}}, "shares_within_0.3_eV_of_the_valence_band_top_percent": {"Am 5f": 78, "Cl 3p": 19, "Am 6d": 2, "the rest": 1}, "shares_within_0.3_eV_of_the_conduction_band_bottom_percent": {"Am 5f": 88, "Cl 3p": 10, "Am 6d": 1, "the rest": 1}, "shares_of_the_highest_filled_state_percent": {"Am 5f": 69, "Cl 3p": 27, "Am 6d": 2, "the rest": 1}, "shares_of_the_lowest_empty_state_percent": {"Am 5f": 90, "Cl 3p": 9, "the rest": 1}, "other_spins_edge_below_the_valence_band_top_eV": 0.91, "other_spins_edge_above_the_conduction_band_bottom_eV": 2.6, "top_and_bottom_have_opposite_spins": false}, "ground_state": {"method": "r²SCAN", "program": "our DFT code", "energy_above_hull_meV_per_atom": 0, "magnetic_order": "ferromagnetic"}, "notes_on_the_results": {"notes": ["Part of Am 6d lies far down, among the s bands, which pull its lower mark down to −14.6 eV, and can pull its centre too, which comes out at −5.81 eV, so neither is given as a value.", "The remaining notes are on the crystal's structure and ground state.", "A distortion to a lower symmetry strains the crystal by up to 0.7% and shifts atoms by up to 0.04 Å, which is averaged out in the structure that is given."]}, "run_times": {"this_property": ["Our DFT code, r²SCAN single point with density of states (8 atoms, 175 k-points, 1,053-point k-mesh for the density of states, spin-polarised): 49 s on 16 vCPUs (AMD EPYC)."]}}